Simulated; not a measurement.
{"formula": "ScPtSn", "space_group": "P-62m", "property": "optical response and colour of a metal", "method": {"name": "r²SCAN", "program": "dft", "known_error": "In our tests on 21 metals, its reflectance near 633 nm missed the measured one by 4 percentage points in the median, but by 19 to 28 in copper, TiN and AuAl₂, and in an earlier test by 38 in VN."}, "notes": ["The spectrum is that of independent particles, without local fields or spin–orbit coupling. The free electrons' damping isn't calculated, but taken as 0.1 eV. The transitions between bands are smeared by 0.1 eV, and their lifetimes, which would smooth peaks and dips, are left out.", "A reflectance is a flat surface's at normal incidence, and the colour is that of its mirror reflection in daylight. They and ε are means over polarisations. The film is free-standing and has that mean ε, and the sunlight is AM1.5G. The sphere is far smaller than the wavelength, and a value for a range is a mean over photon energy. The dip is the lowest clear local minimum from 390 to 750 nm, and its place is only rough.", "The lowest plasmon is taken as the first energy at which ε₁ rises through zero with an ε₂ under 2, or under 5 if that zero is sharp. The strongest peak of energy loss can lie far higher. Over 8 eV ε₁ often grazes zero, so the plasmon can be many eV wide, and another zero could have counted. Its energy hasn't been tested against measurement.", "The remaining notes are on the crystal's structure and ground state.", "A real form can lie above another if it is made at high pressure or temperature. DFT can also misrank two forms, as r²SCAN puts rutile above anatase, and hcp Co above bcc."], "caution": "Some of these results are doubtful; see the notes after them.", "values": {"unscreened_plasma_energy_of_free_electrons_eV": 2.99, "least_unscreened_plasma_energy_over_polarisations_eV": 0.97, "polarisation_of_plasmon_and_onset": "along c", "lowest_plasmon_eV": 11.6, "interband_onset_eV": null, "reflectance_percent": {"450 nm": 50, "550 nm": 52, "633 nm": 48, "650 nm": 48}, "permittivity_at_633_nm": {"ε1": 12, "ε2": 20}, "dip_in_reflectance": {"wavelength_nm": 640, "reflectance_percent": 48}, "interband_ε2": {"0.5 eV": 0.83, "0.75 eV": 5.9, "1 eV": 20, "1.25 eV": 25, "1.5 eV": 27, "2 eV": 20, "3 eV": 17, "5 eV": 9.1}, "colour_CIELAB": {"L*": 77, "a*": -4, "b*": 0, "C*": 4}, "sunlight_absorbed_by_an_opaque_piece_percent": 47, "daylight_through_a_10_nm_film_percent": 19, "width_of_hyperbolic_range_eV": 0.41, "absorption_of_a_small_sphere_in_water_um2_per_um3": {"400 to 700 nm": 11, "700 to 1350 nm": 3.8}, "mean_interband_ε2_from_800_to_2500_nm": 16}, "structure": {"cell": {"a": 7.382, "c": 3.723}, "sites": [["Sc", "3f", 0.3954, 0, 0], ["Pt", "1a", 0, 0, 0], ["Pt", "2d", "1/3", "2/3", 0.5], ["Sn", "3g", 0.7296, 0, 0.5]], "relaxed_in": "r²SCAN", "starting_structure": "a calculated one from the Materials Project"}, "ground_state": {"method": "r²SCAN", "program": "dft", "energy_above_hull_meV_per_atom": 36, "magnetic_order": "none"}, "notes_on_the_results": {"notes": ["The free electrons' plasma energy is 2.99 eV (1.0 across c and 5.0 along c). The plasmon is given for light polarised along c, where the crystal conducts best. That polarisation's ε₁ first rises through zero at 0.79 eV, but with an ε₂ of 14 that is too damped to count as a plasmon. The lowest zero that is sharp, or has little loss, is the plasmon at 11.60 eV.", "Up to 8 eV, the mean ε₂ of the transitions between bands has local peaks of 27 at 1.5 eV and 25 at 2.3 eV. For light polarised along c, the ε₂ of the transitions between bands is already over 1 at 0.3 eV, the lowest energy that is looked at, so no onset is given. But it falls under 1 higher up. Counting only energies below 5 eV, it stays there longest from 0.38 eV, and that stretch ends at 0.60 eV. A clear window, in which it stays under 1 just above the plasmon, is looked for only where the plasmon lies under 5 eV.", "At 633 nm, by axis, ε is 17 + 24i across c and 4.0 + 11i along c. Depending on the polarisation, it reflects 52% across c and 40% along c, a contrast of 12 points.", "The absorption of a small sphere of it in water has no strong, clear peak between 0.5 and 5 eV, but rises to 53 μm² per μm³ by 5 eV. The sphere's plasmon needs ε₁ near −3.5 and a small ε₂.", "From 0.3 eV, the lowest energy that is looked at, to 0.71 eV the crystal is hyperbolic: ε₁ is negative for one polarisation and positive for another, and in both larger in size than ε₂. The loss matters least at 0.49 eV, where ε is 24 + 1.8i across c and −73 + 21i along c. Its upper end is set by the negative ε₁, where ε is −10 + 11i along c.", "Its free electrons move almost only along one direction. Such a metal often opens a gap by a Peierls distortion, which needs a larger cell or less symmetry than the relaxation allows.", "The remaining notes are on the crystal's structure and ground state.", "The crystal lies 36 meV per atom above another structure of this formula, one from OQMD in space group F-43m."]}, "run_times": {"this_property": ["r²SCAN single point with independent-particle optics (9 atoms, 432 k-points, 81 empty bands): 28 min on 4 vCPUs (AMD EPYC)."]}}